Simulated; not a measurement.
{"formula": "Zr3Al4C6", "space_group": "R-3m", "property": "optical response and colour of a metal", "method": {"name": "r²SCAN", "program": "dft", "known_error": "In our tests on 21 metals, its reflectance near 633 nm missed the measured one by 4 percentage points in the median, but by 19 to 28 in copper, TiN and AuAl₂, and in an earlier test by 38 in VN."}, "notes": ["The spectrum is that of independent particles, without local fields or spin–orbit coupling. The free electrons' damping isn't calculated, but taken as 0.1 eV. The transitions between bands are smeared by 0.1 eV, and their lifetimes, which would smooth peaks and dips, are left out.", "A reflectance is a flat surface's at normal incidence, and the colour is that of its mirror reflection in daylight. They and ε are means over polarisations. The film is free-standing and has that mean ε, and the sunlight is AM1.5G. The sphere is far smaller than the wavelength, and a value for a range is a mean over photon energy. The dip is the lowest clear local minimum from 390 to 750 nm, and its place is only rough.", "The lowest plasmon is taken as the first energy at which ε₁ rises through zero with an ε₂ under 2, or under 5 if that zero is sharp. The strongest peak of energy loss can lie far higher. Over 8 eV ε₁ often grazes zero, so the plasmon can be many eV wide, and another zero could have counted. Its energy hasn't been tested against measurement.", "The remaining notes are on the crystal's structure and ground state.", "A measured crystal that otherwise matches it is reported with a distortion to a lower symmetry, which the calculated one lacks."], "values": {"unscreened_plasma_energy_of_free_electrons_eV": 2.61, "least_unscreened_plasma_energy_over_polarisations_eV": 0.92, "polarisation_of_plasmon_and_onset": "across c", "lowest_plasmon_eV": 20.04, "interband_onset_eV": null, "reflectance_percent": {"450 nm": 31, "550 nm": 26, "633 nm": 29, "650 nm": 31}, "permittivity_at_633_nm": {"ε1": 3.3, "ε2": 6.6}, "dip_in_reflectance": {"wavelength_nm": 560, "reflectance_percent": 26}, "interband_ε2": {"0.5 eV": 12, "0.75 eV": 7.9, "1 eV": 12, "1.25 eV": 15, "1.5 eV": 16, "2 eV": 6.3, "3 eV": 6.9, "5 eV": 7.0}, "colour_CIELAB": {"L*": 59, "a*": 4, "b*": -5, "C*": 6}, "sunlight_absorbed_by_an_opaque_piece_percent": 62, "daylight_through_a_10_nm_film_percent": 55, "width_of_hyperbolic_range_eV": 0.12, "absorption_of_a_small_sphere_in_water_um2_per_um3": {"400 to 700 nm": 13, "700 to 1350 nm": 7.7}, "mean_interband_ε2_from_800_to_2500_nm": 12}, "structure": {"cell": {"a": 3.34, "c": 49.187}, "sites": [["Zr", "3a", 0, 0, 0], ["Zr", "6c", 0, 0, 0.3885], ["Al", "6c", 0, 0, 0.148], ["Al", "6c", 0, 0, 0.2314], ["C", "6c", 0, 0, 0.0837], ["C", "6c", 0, 0, 0.192], ["C", "6c", 0, 0, 0.3055]], "relaxed_in": "r²SCAN", "starting_structure": "a calculated one from the Materials Project"}, "ground_state": {"method": "r²SCAN", "program": "dft", "energy_above_hull_meV_per_atom": 33, "magnetic_order": "none"}, "notes_on_the_results": {"notes": ["The free electrons' plasma energy is 2.61 eV (3.1 across c and 0.9 along c). The plasmon is given for light polarised across c, where the crystal conducts best. That polarisation's ε₁ first rises through zero at 0.77 eV, but with an ε₂ of 6.9 that is too damped to count as a plasmon. The lowest zero that is sharp, or has little loss, is the plasmon at 20.04 eV.", "Up to 8 eV, the mean ε₂ of the transitions between bands has local peaks of 17 at 1.4 eV, 8.2 at 3.4 eV and 11 at 5.8 eV. For light polarised across c, the ε₂ of the transitions between bands is already over 1 at 0.3 eV, the lowest energy that is looked at, so no onset is given. A clear window, in which it stays under 1 just above the plasmon, is looked for only where the plasmon lies under 5 eV.", "At 633 nm, depending on the polarisation, it reflects 27% across c and 32% along c, a contrast of 4 points by the unrounded values.", "Between 0.5 and 5 eV, a small sphere of it in water absorbs with its most prominent peak at 1.80 eV, where its cross-section for each volume is 17 μm² per μm³ and ε is 0.97 + 7.6i for the polarisation that absorbs most. By 5 eV that cross-section has risen further, to 24. The sphere's plasmon needs ε₁ near −3.5 and a small ε₂.", "From 0.3 eV, the lowest energy that is looked at, to 0.42 eV the crystal is hyperbolic: ε₁ is negative for one polarisation and positive for another, and in both larger in size than ε₂. The loss matters least at 0.34 eV, where ε is −73 + 40i across c and 25 + 21i along c. Its upper end is set by the positive ε₁, and just beyond it ε is 23 + 24i along c."]}, "run_times": {"this_property": ["r²SCAN single point with independent-particle optics (13 atoms, 392 k-points, 66 empty bands): 9.0 min on 4 vCPUs (AMD EPYC)."]}}